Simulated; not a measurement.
{"formula": "EuAsO4", "space_group": "I4_1/amd", "property": "magnetic ground state among collinear orders", "method": {"name": "r²SCAN", "program": "dft", "known_error": "On compounds whose moments are Eu's in our tests, it told rightly whether a magnet has a net moment or is an antiferromagnet in 40 of 65, gave a net moment to 25 of the 51 antiferromagnets, and gave moments to all 6 that have no magnetic order. Its competing phases and elements may have used one too. Put on one zero, their energies agreed within 0.13 meV per atom in nine of ten, but about one magnetic run in fifty ended in another state."}, "notes": ["The moments are spins alone, and a site's is that within a sphere whose radius is about 0.4 of its atom's shortest bond.", "A real form can lie above another if it is made at high pressure or temperature. DFT can also misrank two forms, as r²SCAN puts rutile above anatase, and hcp Co above bcc.", "r²SCAN puts Eu's filled 4f levels too high, which narrows the gap of a compound of divalent Eu or closes it, and its volume can be 5% too small. It also binds trivalent Eu too weakly, by about 0.6 eV for each Eu atom beyond its usual error, in our test against measurement.", "Beside the open 4f shell of trivalent Ce, Eu or Yb, the gap in r²SCAN usually opens at the 4f levels, and was 4 to 8 times too narrow in our tests on five oxides."], "caution": "Some of these results are doubtful; see the notes after them.", "structure": {"origin_choice": 2, "cell": {"a": 7.195, "c": 6.379}, "sites": [["Eu", "4a", 0, 0.75, 0.125], ["As", "4b", 0, 0.25, 0.375], ["O", "16h", 0, 0.0706, 0.2042]], "relaxed_in": "r²SCAN", "starting_structure": "a measured one from the Crystallography Open Database"}, "values": {"magnetic_order": "ferromagnetic", "kind_of_order_is_decided_in_this_method": false, "net_moment_μB_per_formula_unit": 6.0, "magnetisation_T": 0.85, "site_moments_μB": {"Eu": 5.93}, "list_of_orders_from_another_structure_or_filling": [{"order": "spins opposed in half of the Eu–Eu pairs at 3.94 Å, half at 6.01 Å and all at 6.38 Å", "energy_meV_per_magnetic_atom": -172}, {"order": "spins opposed in 1/4 of the Eu–Eu pairs at 3.94 Å, half at 6.01 Å and all at 6.38 Å", "energy_meV_per_magnetic_atom": -154}, {"order": "spins opposed in half of the Eu–Eu pairs at 3.94 Å, all at 6.01 Å and none at 6.38 Å", "energy_meV_per_magnetic_atom": -154}, {"order": "spins opposed in 3/4 of the Eu–Eu pairs at 3.94 Å, half at 6.01 Å and all at 6.38 Å", "energy_meV_per_magnetic_atom": -153}, {"order": "parallel spins", "energy_meV_per_magnetic_atom": 0}, {"order": "spins opposed in all of the Eu–Eu pairs at 3.94 Å, none at 6.01 Å and none at 6.38 Å", "energy_meV_per_magnetic_atom": 17.7}]}, "ground_state": {"method": "r²SCAN", "program": "dft", "energy_above_hull_meV_per_atom": 9}, "notes_on_the_results": {"notes": ["By their coarse meshes of k-points, the list's energies can be several meV off.", "The crystal lies 9 meV per atom above another structure of this formula, one built by analogy with a form of NdAsO₄, in space group I4_1/a.", "Its Eu has a moment of about 6 μB, which marks it as trivalent, or nearly so. The real trivalent ion has no moment in its ground state, since its orbital moment, which is left out here, cancels its spin. r²SCAN also puts its one empty majority-spin 4f level at or just above the Fermi level, which closes any real gap or makes it far too narrow.", "The magnetic order is undecided, since an order that lay near or below parallel spins in rougher runs has no final run on this structure. The values are for the lowest that has one.", "This is the lowest state found from 12 collinear starts. The list's distances and energies, per Eu, are from rougher runs with fewer k-points, on the structure to which parallel spins first relaxed. With the two compared states relaxed and with the full k-points, the best other state lies 1.2 meV per Eu higher. The list leaves out further states, from −120 up. In the list, the states at 0 and +17.7 are metals.", "Parallel spins gain 174 meV per Eu on leaving the crystal's symmetry, under which the electrons share a degenerate level's orbitals equally. That comes from filling some of those orbitals rather than others, together with the distortion, and mostly from the filling if the atoms hardly move.", "Spin–orbit coupling, which the search of orders leaves out, splits an f shell's levels by itself, so the real crystal may gain nothing by distorting.", "A distortion to a lower symmetry shifts atoms by up to 0.01 Å, which is averaged out in the structure that is given.", "Another order, which lay 50 meV per Eu below parallel spins in the rougher runs, has no final run on this state's structure. So their lead may be smaller.", "The list is from before parallel spins gained 174 meV per Eu, so its differences hold much of that gain, and aren't couplings of the spins.", "The bands are those of the cell of 48 atoms that gives the energy. It is made of copies or near copies of a smaller one, of 12 atoms, but a fresh run in that ended 2.9 meV per atom higher, with a gap of 0.46 eV on its own k-mesh. Such a difference can come from another state of the electrons, from a slight distortion that is lost, or from the k-mesh.", "A further start on the same structure and k-points, with the DFT code's light search for a lower state, ended at the same energy, as far as two builds can be compared. That search tries few states, and is no full test of this one's stability, so there may be a lower one, with other bands."]}}